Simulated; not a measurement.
{"formula": "CoFe2O4", "space_group": "Fd-3m", "property": "lattice thermal conductivity", "of": {"temperature_K": 300}, "method": {"name": "the phonons' Boltzmann equation with three-phonon, four-phonon and isotope scattering but none by spins, and wave-like tunnelling between branches, on forces from r²SCAN+U", "program": "The DFT code, phono3py 4.13 and FourPhonon 1.3, with our own scripts for the force constants", "known_error": "In our test of r²SCAN near 300 K on 44 crystals that are bonded in three dimensions, it lay typically 13% above single crystals' measured values and 50% above polycrystals', and one in ten was off by a factor of 2. None of those was a metal or a magnet, or held hydrogen."}, "notes": ["The crystal is taken as perfectly ordered, and any mixing of its elements on one kind of site, as in a solid solution, would usually lower the conductivity, and greatly if their masses differ widely.", "The conductivity is a mean over directions, for the perfect lattice as it is at 0 K, whether or not that survives to this temperature.", "The force constants were fitted to the forces in 44 randomly displaced supercells, with Born charges found by perturbation theory with PBEsol+U, on the crystal as relaxed in that, with a U of 3.32 eV on Co and 3.5 eV on Fe.", "The forces are those of the ferrimagnetic state that was calculated, at 0 K. Heat that the spins carry is left out, and so is their scattering of phonons. That scattering would lower the lattice's part, above all where the spins are disordered. In our test at 300 K, MnF₂, MnO and MnTe, and NiO and Fe₂O₃ with a U, came out at 0.7 to 1.4 times their measured conductivities, but Cr₂O₃ at 3.4 times.", "The strongest bonds set the cubic forces' share, which says little of a loosely held atom.", "The carriers' medians are weighted by the heat that each mode carries, and that of the free path needn't be the product of the other two. These medians follow whichever modes still carry the heat, so more scattering can raise them.", "Branches are counted from the lowest at each wavevector.", "The phonons' mesh has 729 wavevectors, and a listed mode's share of the heat is that of all its equivalent wavevectors together. The modes nearest Γ also stand for the longer waves that the mesh misses, so their shares, and those of the lowest frequencies, depend on the mesh.", "Tunnelling between branches is in the conductivity, and is left out of the shares of the heat and of the medians.", "The grains' walls are taken to scatter every phonon.", "The heat capacity and the diffusivity too are the vibrations' alone.", "Wavevectors q are in the reciprocal axes of the conventional cell.", "The remaining notes are on the crystal's structure and ground state.", "In our tests on oxides, the gap in r²SCAN with a U missed measured ones by 0.5 eV on average, and was about as often too wide as too narrow.", "r²SCAN+U can choose the wrong magnetic order, or give one to a crystal that really has none."], "caution": "The crystal's structure or ground state is in some doubt; see the notes after the results.", "values": {"conductivity_W_per_m_K": 22, "isotopically_pure_conductivity_W_per_m_K": 23, "conductivity_in_100_nm_grains_W_per_m_K": 9.4, "frequency_below_which_heat_is_carried_in_100_nm_grains_cm-1": {"50%": 99, "90%": 249}, "percent_of_heat_by_the_lowest_three_branches_in_100_nm_grains": 71, "lattice_thermal_diffusivity_mm2_per_s": 7.5, "isochoric_heat_capacity_MJ_per_m3_K": 2.98, "heat_carriers": {"median_free_path_nm": 160, "median_speed_km_per_s": 3.7, "median_lifetime_ps": 43, "percent_of_heat_capacity_that_carries_half_the_heat": 0.53}, "frequency_below_which_heat_is_carried_cm-1": {"50%": 61, "90%": 154}, "percent_of_heat_by_frequency_cm-1": {"0 to 50": 19, "50 to 75": 38, "75 to 100": 18, "100 to 125": 11, "125 to 150": 2, "150 to 175": 3, "175 to 200": 1, "200 to 225": 1, "225 to 250": 2, "over 250": 4}, "percent_of_heat_by_branch": {"1": 26, "2": 35, "3": 27, "4": 1, "5": 1, "6": 2, "7 to 42": 9}, "modes_that_carry_the_most_heat": [{"branch": 3, "at": "q = (1/9, 1/9, 1/9)", "equivalent_wavevectors": 8, "frequency_cm-1": 58, "speed_km_per_s": 7.6, "lifetime_ps": 86, "percent_of_heat": 12.1}, {"branch": 2, "at": "q = (2/9, 2/9, 0)", "equivalent_wavevectors": 12, "frequency_cm-1": 52, "speed_km_per_s": 4.1, "lifetime_ps": 96, "percent_of_heat": 4.7}, {"branch": 1, "at": "q = (1/9, 1/9, 1/9)", "equivalent_wavevectors": 8, "frequency_cm-1": 26, "speed_km_per_s": 3.4, "lifetime_ps": 150, "percent_of_heat": 4.4}, {"branch": 2, "at": "q = (1/9, 1/9, 1/9)", "equivalent_wavevectors": 8, "frequency_cm-1": 26, "speed_km_per_s": 3.4, "lifetime_ps": 150, "percent_of_heat": 4.4}, {"branch": 1, "at": "q = (2/9, 0, 0)", "equivalent_wavevectors": 6, "frequency_cm-1": 37, "speed_km_per_s": 4.0, "lifetime_ps": 150, "percent_of_heat": 4.2}, {"branch": 2, "at": "q = (2/9, 0, 0)", "equivalent_wavevectors": 6, "frequency_cm-1": 37, "speed_km_per_s": 4.0, "lifetime_ps": 150, "percent_of_heat": 4.2}, {"branch": 3, "at": "q = (1/3, 1/9, 1/9)", "equivalent_wavevectors": 24, "frequency_cm-1": 104, "speed_km_per_s": 6.7, "lifetime_ps": 18, "percent_of_heat": 4.2}, {"branch": 2, "at": "q = (1/3, 1/9, 1/9)", "equivalent_wavevectors": 24, "frequency_cm-1": 56, "speed_km_per_s": 3.6, "lifetime_ps": 58, "percent_of_heat": 4.0}], "heat_capacity_weighted_anharmonic_linewidth_percent_of_frequency": 1.7, "cubic_forces_at_classical_thermal_displacements_percent_of_harmonic": 17, "four_phonon_percent_of_heat_carrying_phonons_scattering": 4, "tunnelling_percent_of_conductivity": 3}, "measured": ["Measured: thermal conductivity 6.28 W/(m K) (inverse spinel, 298 K, approximate).", "Measured: thermal conductivity 6.28 W/(m K) (inverse spinel, 298 K, approximate value)."], "structure": {"origin_choice": 2, "cell": {"a": 8.453}, "sites": [["Co", "8a", 0.125, 0.125, 0.125], ["Fe", "16d", 0.5, 0.5, 0.5], ["O", "32e", 0.2598, 0.2598, 0.2598]], "relaxed_in": "r²SCAN+U (U = 2.3 eV on Co and 2.5 eV on Fe)", "starting_structure": "a calculated one from the Materials Project"}, "ground_state": {"method": "r²SCAN+U", "program": "dft", "energy_above_hull_meV_per_atom": 11, "magnetic_order": "ferrimagnetic"}, "notes_on_the_results": {"notes": ["The conductivity would be 5% higher without four-phonon scattering, and unchanged in the relaxation-time approximation.", "Our own correction for the longest sound waves, which phono3py's mesh samples poorly, gives 17% of the conductivity.", "Tunnelling isn't calculated again for the mean values without four-phonon scattering, with one isotope of each element and in grains, but is held at 0.56 W/(m K).", "By the fitted force constants, the lowest optical mode at Γ is 127 cm⁻¹, with 91% of its kinetic energy on Fe; and the lowest mode of the waves that double the cell, at L, is 91 cm⁻¹, moving the atoms mostly across the wavevector, with 59% of its kinetic energy on Fe, 23% on O and 17% on Co.", "A separate calculation of its harmonic spectrum, by frozen waves, found no imaginary mode at its own wavevectors.", "The remaining notes are on the crystal's structure and ground state.", "The crystal lies 11 meV per atom above another structure of this formula, one from the Materials Project in space group Imma."]}, "run_times": {"this_property": ["Drawing of randomly displaced supercells: 1 s on 4 vCPUs (Intel Xeon).", "r²SCAN+U single point, 48 runs (spin-polarised): from 22 s (42 atoms, 12 k-points) to 92 s (70 atoms, 16 k-points) on 16 vCPUs (AMD EPYC), summing to 38 min.", "PBEsol+U single point, 6 runs (14 atoms, spin-polarised): from 7 s (4×4×4 k-mesh, light settings) to 17 s (8×8×8 k-mesh) on 4 vCPUs (Intel Xeon), summing to 70 s.", "PBEsol+U search for the lowest filling of the orbitals, 2 runs (14 atoms, 16 k-points, spin-polarised, light settings): 7 to 9 s each on 4 vCPUs (Intel Xeon).", "PBEsol+U relaxation (14 atoms, 5×5×5 k-mesh, spin-polarised, 5 steps): 15 s on 4 vCPUs (Intel Xeon).", "PBEsol+U single point with band energies, 2 runs (14 atoms, 7×7×7 k-mesh, spin-polarised): 14 s (bands at 2 k-points) and 20 s (bands at 48 k-points) on 4 vCPUs (Intel Xeon).", "PBEsol+U DFPT permittivity and Born charges with their ground state (14 atoms, 6×6×6 k-mesh, 8×8×8 k-mesh for the field's response in a reduced basis, spin-polarised): 1.9 min on 16 vCPUs (AMD EPYC).", "phono3py and FourPhonon, phonon Boltzmann transport with three-phonon scattering and randomly sampled four-phonon processes, after a fit of force constants to given forces (14 atoms, 729 three-phonon q-points): 78 s on 16 vCPUs (AMD EPYC).", "Together these used 11 vCPU-hours."]}}